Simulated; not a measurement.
{"formula": "Ni12SnSb3", "space_group": "P4/mmm", "property": "orbital make-up of the electronic states", "method": {"name": "r²SCAN, with Löwdin's projections of the states", "program": "our DFT code", "known_error": "In our tests on 61 crystals, our DFT code and VASP agreed within 0.05 eV on a centre and 1 point on a share nine times in ten, but another choice of orbitals often changes a share by 10 to 60% of itself, and typically moves a centre by 0.1 eV, or by 0.3 for an early metal's d and 0.7 for a metal's p."}, "notes": ["Our DFT code projects the states on free atoms' orbitals, made orthogonal by Löwdin's method, and our own script averages over energy, so counts and shares are approximate.", "A shell's centre is the mean energy of the middle 80% of its filled states, over all its element's atoms, and its marks are the means around their 10% and 90% points. Its count includes its share of the bonds, so a formally empty shell has one too.", "Energies are from the Fermi level, and states are counted down to −12 eV, or −17 for Sn 5s, Sn 5p, Sb 5s and Sb 5p. A shell may have gaps between its marks, so its centre is a mean and needn't be a level. Weight in a distant band can pull a mark far out, and the centre too.", "Densities of states are of both spins, and are converged to about 5%, except beside narrow peaks and in dips. Those at the Fermi level are averaged over about 0.1 eV, so beside a steep edge they take in its tail.", "The rest of the states lies in shells that aren't named, such as most elements' outer s, or in no orbital, as between the atoms. Most metals' empty p shells aren't projected on, so their neighbours' counts and shares take in part of that weight.", "These states are calculated without spin–orbit coupling, which would split Sb 5p and Sn 5p."], "structure": {"cell": {"a": 3.69, "c": 14.761}, "sites": [["Ni", "1a", 0, 0, 0], ["Ni", "1b", 0, 0, 0.5], ["Ni", "2g", 0, 0, 0.2513], ["Ni", "4i", 0, 0.5, 0.126], ["Ni", "4i", 0, 0.5, 0.3751], ["Sn", "1c", 0.5, 0.5, 0], ["Sb", "1d", 0.5, 0.5, 0.5], ["Sb", "2h", 0.5, 0.5, 0.2493]], "relaxed_in": "r²SCAN", "starting_structure": "a calculated one from the Alexandria database"}, "values": {"filled_shells": {"Ni 3d": {"electrons_per_atom": 8.9, "centre_eV": -2.05, "lower_mark_eV": -3.9, "upper_mark_eV": -0.8}, "Sn 5s": {"electrons_per_atom": 1.5, "centre_eV": -8.82, "lower_mark_eV": -10.8, "upper_mark_eV": -3.5}, "Sn 5p": {"electrons_per_atom": 3.0, "centre_eV": -4.74, "lower_mark_eV": -7.5, "upper_mark_eV": -2.3}, "Sb 5s": {"electrons_per_atom": 1.6, "centre_eV": -11.13, "lower_mark_eV": -12.8, "upper_mark_eV": -4.7}, "Sb 5p": {"electrons_per_atom": 3.5, "centre_eV": -5.53, "lower_mark_eV": -7.7, "upper_mark_eV": -2.6}}, "states_at_the_fermi_level_per_eV_per_atom": 0.76, "mean_states_per_eV_per_atom_in_ranges_from_the_fermi_level": {"−1.5 to 0 eV": 1.69, "−0.3 to 0 eV": 0.46, "0 to 0.3 eV": 0.86, "0 to 1.5 eV": 0.48}, "shares_at_the_fermi_level_percent": {"Ni 3d": 79, "Sb 5p": 13, "Sn 5p": 2, "the rest": 4}, "states_at_the_fermi_level_per_eV_per_atom_of_its_element": {"Ni 3d": 0.8, "Sn 5s": 0.015, "Sn 5p": 0.27, "Sb 5s": 0.017, "Sb 5p": 0.54}}, "ground_state": {"method": "r²SCAN", "program": "our DFT code", "energy_above_hull_meV_per_atom": 27, "magnetic_order": "none"}, "notes_on_the_results": {"notes": ["Within 1.5 eV of the Fermi level the density of states, per eV and atom and averaged over about 0.1 eV, is highest (4.40) at the lower end of that range. Within 1.5 eV of the Fermi level it is lowest (0.28) at the upper end of that range."]}, "run_times": {"this_property": ["Our DFT code, r²SCAN single point with density of states (16 atoms, 300 k-points, 1,620-point k-mesh for the density of states): 70 s on 16 vCPUs (Intel Xeon)."]}}